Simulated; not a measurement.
{"formula": "PbAlO(BO3)", "space_group": "Pnma", "property": "the elastic constants, and the bulk, shear and Young's moduli", "method": {"name": "small strains, starting from the crystal as relaxed in RPBE", "program": "our DFT code", "run_in": "RPBE", "as_run": ["Our DFT code strained the relaxed crystal, in RPBE."], "by_quantity": ["bulk modulus: RPBE, Hill's mean"], "in_general": "The cell is strained slightly along each independent direction, its atoms are relaxed, and the elastic constants are read from the stresses, in the ground state's own method and magnetic order. The moduli are Hill's means for a dense polycrystal at 0 K. They say how a perfect crystal gives at first, and nothing of when it yields or breaks. Our DFT code, VASP or ABINIT gives the forces and stresses, and our own scripts fit the constants to them. Outside our DFT code they also relax the atoms, and they correct VASP's stress for its cutoff."}, "notes": ["Our DFT code strained the relaxed crystal, in RPBE."], "caution": "Some of these results are doubtful; see the notes after them.", "structure": {"cell": {"a": 7.375, "b": 5.883, "c": 8.15}, "sites": [["Pb", "4c", 0.0884, 0.25, 0.36], ["Al", "4a", 0, 0, 0], ["B", "4c", 0.2698, 0.25, 0.7549], ["O", "4c", 0.162, 0.25, 0.895], ["O", "4c", 0.4115, 0.25, 0.3878], ["O", "8d", 0.1736, 0.5465, 0.1823]], "relaxed_in": "RPBE", "starting_structure": "a measured one from the Crystallography Open Database"}, "values": {"bulk_modulus_in_GPa": 63, "shear_modulus_in_GPa": 41, "Young's_modulus_in_GPa": 101}, "notes_on_the_results": {"notes": ["Elastic constants in GPa (atoms relaxed under strains of about 1%, x along a and y in the plane of a and b): C₁₁ = 62.4, C₁₂ = 26.5, C₁₃ = 59.0, C₂₂ = 195, C₂₃ = 49.8, C₃₃ = 110, C₄₄ = 65.3, C₅₅ = 58.1, C₆₆ = 47.2.", "A polycrystal, by Hill's mean: bulk modulus 63.5 GPa, shear modulus 40.7 GPa, Young's modulus 101 GPa, Poisson's ratio 0.24. The crystal is so anisotropic that the mean is only a rough guide, since Reuss's and Voigt's bounds put the shear modulus between 31.7 and 49.6 GPa."]}, "run_times": {"this_calculation": ["Our DFT code, RPBE relaxation in a fixed cell for the elastic constants, 7 runs (28 atoms, 54 k-points): from 5 s (1 step) to 18 s (5 steps) on 16 vCPUs, summing to 94 s."]}}